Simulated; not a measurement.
{"formula": "SmRu2Ge2", "space_group": "I4/mmm", "property": "relaxed structure and formation energy", "method": {"name": "r²SCAN", "program": "our DFT code", "known_error": "On compounds of trivalent lanthanides with 4f in the core in our tests, it missed measured volumes by 1.5% and five formation enthalpies by 0.1 eV per atom on average. Its competing phases and elements may have used one too. Put on one zero, their energies agreed within 0.13 meV per atom in nine of ten, but about one magnetic run in fifty ended in another state."}, "notes": ["A learned potential took the relaxation's first steps, and DFT finished it. No distortion of lower symmetry was looked for, except any that an order of spins or orbitals brings, so the crystal may be unstable against one.", "The hull is built from a list of measured and predicted phases of these elements, in the same method. Most of those were relaxed by a learned potential and then loosely by DFT, which in a few left the potential's cell as it was.", "The states at the Fermi level are averaged over about 0.1 eV.", "The formation energy is relative to rhombohedral Sm, hcp Ru and diamond Ge.", "Our list of phases has no other structure of this formula, so none was compared.", "Sm is calculated as trivalent, with its 4f electrons held in the core, so their moment and levels are left out. Its PAW file is pslibrary's, regenerated with an added f projector that was set by agreement with VASP.", "Holding 4f in the core leaves false steps in formation energy from one lanthanide to the next. The energy above the hull mostly cancels these steps. A frozen 4f shell overstates the lanthanides' contraction. In our r²SCAN tests against measured cells, insulators' volumes were typically 2% too large with Pr or Nd and 1 to 2% too small with Dy to Tm, against 0.5% too large with Y, La or Lu."], "structure": {"cell": {"a": 4.259, "c": 9.913}, "sites": [["Sm", "2a", 0, 0, 0], ["Ru", "4d", 0, 0.5, 0.25], ["Ge", "4e", 0, 0, 0.3675]], "relaxed_in": "r²SCAN", "before_relaxation": {"source": "a measured one from the Crystallography Open Database", "space_group": "I4/mmm", "cell": {"a": 4.238, "c": 9.953}, "sites": [["Sm", "2a", 0, 0, 0], ["Ru", "4d", 0, 0.5, 0.25], ["Ge", "4e", 0, 0, 0.366]]}}, "values": {"formation_energy_eV_per_atom": -0.723, "energy_above_hull_meV_per_atom": 0, "band_gap_eV": 0.0, "states_at_fermi_level_per_eV_per_atom": 0.43, "unenhanced_sommerfeld_coefficient_mJ_per_K2_per_mol_of_atoms": 1.0, "density_g_per_cm3": 9.2, "volume_Å3_per_atom": 17.98, "magnetic_order_without_4f_moments": "none", "dimensions_of_bonding": 3, "is_polar": false, "nearest_neighbours_Å": {"Ru–Ge": 2.43, "Sm–Ru": 3.27}, "neighbours": {"Sm": "8 Ru at 3.27 Å and 8 Ge at 3.29 Å [2 more Ge at 3.64 Å]", "Ru": "4 Ge at 2.43 Å, 4 Ru at 3.01 Å and 4 Sm at 3.27 Å", "Ge": "4 Ru at 2.43 Å, 1 Ge at 2.63 Å and 4 Sm at 3.29 Å [1 more Sm at 3.64 Å]"}, "lowest_mixture_of_other_formulas": [{"formula": "Sm2Ru3Ge5", "space_group": "Ibam", "share_of_atoms": 0.667, "formation_energy_eV_per_atom": -0.693, "structure_is_from": "the Materials Project"}, {"formula": "SmRuGe", "space_group": "I4/mmm", "share_of_atoms": 0.2, "formation_energy_eV_per_atom": -0.785, "structure_is_from": "Alexandria"}, {"formula": "Ru", "share_of_atoms": 0.133}], "energy_above_that_mixture_meV_per_atom": -104}, "measured": ["Measured at an unlisted temperature: a = 4.238 Å and c = 9.953 Å (Francois et al., Journal of the Less-Common Metals 113, 231, 1985; COD 1538029). The relaxed volume is 0.6% larger. In the measured cell, the relaxed fractional coordinates put every atom within 0.02 Å of its measured place.", "Measured: volume 17.88 Å³/atom (diffraction).", "Measured: volume 17.76 Å³/atom (diffraction)."], "notes_on_the_results": {"notes": ["The SmRuGe in the mixture lies 58 meV per atom below a measured form, which is in space group Pnma (COD 1532936).", "The relaxed crystal is itself among the listed phases, one from the Materials Project, and the Materials Project or the COD lists a sample in its space group.", "No lower state came from starting with parallel or opposed spins."]}, "run_times": {"relaxation_and_ground_state": ["Our DFT code, r²SCAN single point, 13 runs: from 5 s (5 atoms, 432 k-points, light settings) to 24 s (10 atoms, 216 k-points, spin-polarised, light settings) on 4 vCPUs (AMD EPYC), summing to 2.4 min.", "Our DFT code, r²SCAN relaxation (5 atoms, 400 k-points, 4 steps): 12 s on 4 vCPUs (AMD EPYC).", "Our DFT code, r²SCAN single point with band energies (5 atoms, 512 k-points, bands at 210 k-points): 16 s on 4 vCPUs (AMD EPYC).", "Together these used 11 vCPU-minutes."]}}